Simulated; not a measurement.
{"formula": "SrGa2O4", "space_group": "P2_1", "property": "point defect", "of": {"defect": "Ga on Sr's site", "site_is_one_of": [["Sr", "2a", 0.1964, 0, 0.0361], ["Sr", "2a", 0.2459, 0.008, 0.49]]}, "method": {"name": "HSE06 supercell at one k-point, with the atoms held where r²SCAN left them after a search in PBEsol, and corrected for its size", "program": "VASP 6.6.1, with our DFT code for the band gap and the permittivities, and pydefect 0.10.1 for the correction"}, "notes": ["Charges from +1 to −1 were calculated, in a supercell of 56 atoms whose images lie 9.7 Å apart. There, at one mean-value k-point, away from Γ, VASP relaxed 14 defect structures with PBEsol, and then, with r²SCAN, the best at each charge that the defect held. A relaxation stops, often at its first step in the second functional, once it is predicted to gain under 4 meV more in the first or 8 meV in the second, and that gain is counted. One that runs out of steps may have up to 50 meV left. The size correction (after Kumagai and Oba) uses a static permittivity of 7.8 to 11.1 by axis.", "Only the nearest neighbours are listed, so longer bonds may be left out.", "The remaining notes are on the crystal's structure and ground state.", "The gap in r²SCAN is typically 20 to 30% too narrow, by our tests."], "caution": "Some of these results are doubtful; see the notes after them.", "values": {"host_band_gap_eV": 4.81, "stable_charges": [1, 0, -1], "transition_levels": [{"charges": "+1/0", "above_valence_band_eV": 3.46, "below_conduction_band_eV": 1.35}, {"charges": "0/-1", "above_valence_band_eV": 3.6, "below_conduction_band_eV": 1.21}]}, "structure": {"cell": {"a": 5.316, "b": 8.984, "c": 8.496, "beta": 93.77}, "sites": [["Sr", "2a", 0.1964, 0, 0.0361], ["Sr", "2a", 0.2459, 0.008, 0.49], ["Ga", "2a", 0.1927, 0.6756, 0.3242], ["Ga", "2a", 0.2239, 0.6726, 0.7159], ["Ga", "2a", 0.2694, 0.3449, 0.2024], ["Ga", "2a", 0.2942, 0.333, 0.8094], ["O", "2a", 0.0627, 0.7931, 0.852], ["O", "2a", 0.0894, 0.4841, 0.7298], ["O", "2a", 0.0961, 0.7361, 0.5201], ["O", "2a", 0.1165, 0.1568, 0.7898], ["O", "2a", 0.3419, 0.4925, 0.3469], ["O", "2a", 0.3694, 0.4075, 0.0103], ["O", "2a", 0.3944, 0.8293, 0.2699], ["O", "2a", 0.4293, 0.1685, 0.2643]], "relaxed_in": "r²SCAN", "starting_structure": "a guess, made by putting other elements into another crystal's structure, and relaxing or resizing it with learned potentials"}, "ground_state": {"method": "r²SCAN", "program": "our DFT code", "energy_above_hull_meV_per_atom": 7, "magnetic_order": "none"}, "notes_on_the_results": {"notes": ["VASP then ran HSE06 on three of the defect's structures and on the perfect cell, with the atoms held. Those are the states that were stable in r²SCAN or might become so, and the hybrid hasn't tested any other charge. The valence-band top is the perfect cell's highest level, moved by r²SCAN's step from its k-point to the true top, and the gap of 4.8 eV is HSE06's by our DFT code.", "As the Fermi level rises through the gap, the defect's charge goes from +1 to 0, then −1. (+1/0) lies 3.46 eV above the valence-band top and 1.35 eV below the conduction-band bottom. (0/−1) lies 3.60 eV above the valence-band top and 1.21 eV below the conduction-band bottom.", "Counting from the valence-band top, the study from r²SCAN's energies, in the same gap, has (+1/0) at 3.33 eV; (0/−1) at 3.56 eV.", "At a charge of +1, it has 4 O at 1.92 to 1.99 Å, where Sr had 6 O at 2.50 to 2.70 Å (of which 2 O are now 3.39 to 3.60 Å away), and lies 0.5 Å off the site, and one O atom has moved 1.0 Å towards the defect's site. At a charge of 0, with one unpaired electron and 54% of the atoms' spin on one Ga, it has 3 O at 1.94 to 2.06 Å, where Sr had 6 O at 2.50 to 2.70 Å (of which 3 O are now 3.24 to 3.54 Å away), and lies 0.7 Å off the site. At a charge of −1, it has 3 O at 2.13 to 2.33 Å, where Sr had 6 O at 2.50 to 2.70 Å (of which 3 O are now 3.22 to 3.37 Å away), and lies 0.5 Å off the site.", "It didn't settle on every site, so a lower one may have been missed.", "The charge 0 is stable by only 0.07 eV, which is within this method's error, so it may not be stable at all. HSE06 often makes so wide a gap too narrow, by a few tenths of an eV or, in the widest, by over 2 eV, so levels may lie further from one edge or both than is given, and one just inside the true gap may be missed.", "The remaining notes are on the crystal's structure and ground state.", "The crystal lies 7 meV per atom above another structure of this formula, one from the Materials Project in space group P2_1/c."], "on_the_method": {"known_error": "This sort of defect wasn't checked systematically, but donors' levels deeper than 0.1 eV were 0.3 eV from measured ones on average, and anion vacancies' 0.5 eV."}}, "run_times": {"this_property": ["Our DFT code, r²SCAN single point (28 atoms, 24 k-points): 35 s on 4 vCPUs (Intel Xeon).", "Our DFT code, HSE06 single point (28 atoms, 16 k-points): 3.2 min on 16 vCPUs (Intel Xeon).", "Our DFT code, r²SCAN single point with band energies (28 atoms, 54 k-points, bands at 4 k-points): 11 s on 16 vCPUs (AMD EPYC).", "Our DFT code, r²SCAN DFPT Γ-point phonons, permittivity and Born charges with their ground state (28 atoms, 24 k-points, further k-points of its own for the field's response): 6.7 min on 16 vCPUs (Intel Xeon).", "pydefect, finite-size charge corrections, 14 runs: 2 to 3 s each on 4 vCPUs, summing to 32 s.", "Its runs, timed or not, include those on the perfect crystal, and the semilocal search for the defect's structures."]}}